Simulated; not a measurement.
{"material": "amorphous SiO₂/largely crystalline HfO₂ with an oxide layer of 50% Ce and 50% Ga", "family": "dipole layers between amorphous silica and largely crystalline hafnia", "design": {"dopant": "Ce", "codopant": "Ga", "share": 50}, "added_cations_1e14_per_cm2": {"Ce": 3.63, "Ga": 3.63}, "method": "Learned potentials made this structure. NEP89 quenched the two films, and PET-MAD relaxed them, and then, with every mass set to 25 u, melted the middle of the stack at 5000 K, held it at 3200 K for 4.5 ps, cooled it to 1400 K in 9 ps and then to 100 K, and relaxed it. r²SCAN at 500 eV (PAW, Γ point, dipole correction) then relaxed it for up to 12 steps, towards 0.12 eV/Å. Atoms tagged 0 stayed where the potentials put them, and those tagged 2 moved as one body. The undoped stacks' and crystalline oxides' values were calculated beforehand in the DFT code, with the same PAW files. A threshold shift is the vacuum step of a blank, which is the same stack with a layer of HfO₂, less this stack's.", "check_against_measurements": "This method missed its check: for six elements, differences between mean shifts were 0.32 V off, where 0.25 was allowed and predicting no change gives 0.44. That supports a large change's direction, and not its size. The other quantities are unchecked. No measured shift was compared for Ce. No measured shift was compared for Ga.", "limits": "There is no silicon channel, gate metal or fixed charge, and the layer was put at the interface by hand. The potentials have no explicit long-range electrostatics. PET-MAD's energies favour large dipoles more than r²SCAN's do, so it probably exaggerates differences between layers. The slab's free faces can set its gap. The melt's height is fixed by an assumed volume for each oxide, which the added thickness mostly repeats.", "note": "This is one small glass. Its step scatters from glass to glass by 0.6 to 1.2 V, depending on the layer, so only the mean of many is a prediction. A state's shares are as the DFT code divides it among the atoms, and another division would give other shares.", "zero_of_the_shifts": "The blank only adds HfO₂ to HfO₂, which should shift nothing, yet its vacuum step lies 0.26 ± 0.05 V from that of the stack with no layer, for an unknown cause. So the zero of these shifts is unsure by about that much, and those from the blank were mostly more negative than the measured ones. This layer's mean shift is negative from the blank and positive from the stack with no layer, so the calculation doesn't show which way it moves a threshold.", "threshold_shift_of_all_cells_V": {"mean": -0.253, "standard_error": 0.059, "cells": 126, "mean_from_the_stack_with_no_layer": 0.024}, "left_out_of_the_mean_because": "the gap was under 0.2 eV", "r2SCAN": {"vacuum_step_hafnia_less_silica_eV": -3.073, "slab_gap_eV": 0.055, "highest_filled_state_shares": {"O": 0.95, "Si": 0.04, "Hf": 0.0, "Ce": 0.0, "Ga": 0.0}, "lowest_empty_state_shares": {"O": 0.03, "Si": 0.0, "Hf": 0.0, "Ce": 0.97, "Ga": 0.0}, "threshold_shift_V": 2.305, "largest_force_left_eV_per_angstrom": 0.113, "dopants": {"Ce": {"effective_coordination_number": 5.06, "oxygen_bond_angstrom": 2.247, "share_of_its_oxygens_on_Si": 0.38, "share_of_its_oxygens_on_Hf": 0.57}, "Ga": {"effective_coordination_number": 4.12, "oxygen_bond_angstrom": 1.872, "share_of_its_oxygens_on_Si": 0.36, "share_of_its_oxygens_on_Hf": 0.43}}, "Si_O_Si_bridges": 40, "oxygens_on_one_Si": 17, "O_O_bonds": 0}, "structure_from_the_learned_potentials": {"cell_angstrom": [10.5, 10.5, 29.0], "elements": "O Si Si O O Si Si O O Si O O O O O O Si Si O O O O O Si O O O O O Si O O Si Si Si O O O O O Si O Si O O Si O Si O O O O O O Si Si Si O Si O Si O O O O O Si Si Si O O O O O Hf O O O O O Hf O Hf O Hf O O O O Hf O O O O O Hf O Hf Hf O Hf O O Hf Hf O O O O Hf O O Hf O O Hf Hf O Hf Hf O Hf Hf O O O Hf O O O O Hf O Hf O O Hf Hf O O O O O O O O O O O O O Ce O Ga Ce Ga O O Ga Ce Ce Ga O O O O", "tags": "1000100101101101111100110000111110100111001011001001100111001011001001112222122121212212112222211222212112121122122112121111112121122112221111111111111111111111111111", "positions_angstrom": [[6.87, 2.112, 13.177], [0.858, 0.258, 6.496], [0.683, 7.931, 6.148], [0.767, 7.976, 7.778], [3.058, 4.592, 16.966], [5.648, 7.048, 6.402], [1.409, 3.101, 6.561], [10.405, 0.105, 14.605], [6.904, 7.275, 5.35], [9.588, 10.03, 13.321], [6.378, 6.336, 14.552], [8.52, 2.298, 8.023], [7.983, 10.187, 13.662], [9.931, 0.48, 12.049], [2.857, 6.079, 7.867], [10.036, 8.569, 12.951], [1.938, 3.5, 16.52], [0.769, 10.059, 15.86], [5.234, 3.975, 14.428], [2.204, 8.47, 9.563], [10.346, 3.455, 6.302], [1.143, 9.414, 5.614], [0.329, 1.383, 9.86], [9.677, 0.444, 10.429], [4.306, 6.373, 5.746], [8.108, 4.556, 6.802], [7.948, 8.412, 7.435], [8.141, 2.042, 5.55], [8.716, 4.318, 16.273], [7.558, 2.462, 9.447], [6.12, 0.016, 11.741], [0.038, 3.937, 9.968], [3.194, 7.072, 12.161], [8.178, 8.204, 5.814], [5.765, 0.276, 10.177], [1.36, 10.481, 8.018], [1.685, 6.778, 5.62], [2.351, 2.446, 10.708], [6.328, 9.457, 9.41], [9.642, 5.902, 11.528], [8.206, 0.493, 6.104], [6.148, 6.028, 7.55], [6.655, 0.497, 13.144], [6.993, 0.261, 7.198], [5.872, 4.872, 16.792], [9.957, 5.465, 10.0], [1.627, 2.932, 8.148], [8.802, 3.104, 6.627], [6.076, 1.728, 9.585], [5.395, 8.51, 7.132], [6.852, 3.969, 9.053], [8.237, 0.828, 9.956], [8.113, 3.043, 10.967], [9.749, 0.4, 6.618], [2.838, 5.842, 6.274], [1.142, 2.78, 9.697], [5.59, 5.306, 13.537], [3.155, 6.419, 10.635], [6.639, 9.308, 7.867], [1.596, 1.596, 5.928], [7.635, 3.433, 12.427], [2.412, 4.269, 5.988], [10.167, 6.308, 14.541], [4.145, 0.171, 10.074], [9.667, 7.594, 5.624], [8.064, 9.692, 5.109], [2.286, 6.786, 9.304], [0.899, 9.18, 8.869], [7.376, 5.182, 8.119], [8.675, 5.79, 9.017], [5.603, 0.051, 14.336], [0.782, 6.281, 9.553], [4.567, 6.527, 22.08], [4.237, 8.277, 23.891], [3.088, 10.027, 23.465], [7.045, 4.777, 23.844], [8.277, 4.786, 19.763], [9.49, 8.28, 23.888], [7.088, 10.03, 21.885], [6.074, 2.853, 18.224], [0.424, 1.277, 22.358], [0.937, 3.255, 17.876], [5.681, 4.776, 22.366], [7.963, 6.352, 17.793], [3.091, 3.027, 23.462], [1.793, 4.782, 23.841], [0.488, 4.694, 20.114], [7.094, 6.521, 21.883], [4.996, 1.067, 16.5], [7.534, 9.818, 19.838], [4.564, 3.027, 22.072], [4.563, 10.03, 22.08], [9.815, 6.531, 22.075], [1.792, 1.277, 23.831], [9.489, 4.782, 23.891], [10.018, 1.187, 18.594], [5.321, 6.634, 18.401], [8.344, 6.528, 23.468], [5.679, 1.279, 22.37], [9.487, 1.273, 23.886], [8.342, 3.028, 23.473], [7.692, 1.26, 16.07], [1.839, 3.031, 21.878], [1.894, 3.223, 19.784], [4.663, 4.48, 18.389], [7.094, 3.028, 21.887], [3.383, 7.991, 19.911], [9.815, 3.031, 22.083], [0.234, 8.577, 16.315], [6.615, 10.119, 16.151], [9.808, 10.027, 22.07], [7.048, 8.277, 23.837], [9.442, 4.715, 18.134], [1.839, 10.024, 21.878], [1.843, 6.527, 21.878], [7.37, 2.877, 19.819], [6.959, 6.526, 19.749], [4.233, 1.282, 23.89], [6.385, 6.82, 16.438], [3.091, 6.526, 23.466], [2.67, 7.363, 17.376], [4.844, 1.096, 18.535], [9.264, 8.03, 17.674], [7.802, 8.423, 16.31], [0.758, 8.497, 20.132], [3.568, 2.62, 18.859], [0.43, 4.781, 22.364], [0.992, 4.335, 15.481], [1.796, 8.279, 23.835], [0.12, 6.371, 17.747], [5.158, 8.491, 16.578], [8.342, 10.027, 23.467], [7.045, 1.282, 23.846], [3.583, 0.746, 14.972], [6.079, 8.333, 20.303], [4.235, 4.773, 23.885], [0.428, 8.281, 22.36], [5.677, 8.278, 22.366], [3.254, 1.117, 13.119], [5.879, 1.276, 20.283], [5.819, 4.689, 20.178], [0.868, 1.384, 20.098], [8.488, 1.145, 20.133], [9.078, 9.944, 18.325], [3.086, 4.931, 19.708], [3.236, 8.692, 12.173], [3.414, 10.165, 18.718], [4.381, 6.199, 12.914], [1.856, 6.673, 13.097], [8.861, 2.775, 18.345], [6.615, 4.706, 12.413], [1.621, 6.717, 15.683], [2.552, 2.194, 15.835], [9.744, 4.549, 14.77], [6.723, 3.094, 15.759], [4.164, 8.238, 18.178], [8.479, 7.967, 19.632], [6.395, 10.203, 18.218], [2.332, 9.549, 20.092], [1.751, 6.596, 19.495], [2.607, 0.285, 11.346], [0.008, 6.855, 12.765], [0.649, 0.571, 17.092], [10.205, 9.458, 9.902], [2.32, 9.794, 15.414], [8.78, 3.649, 13.568]]}, "structure_after_r2SCAN": {"cell_angstrom": [10.5, 10.5, 29.0], "elements": "O Si Si O O Si Si O O Si O O O O O O Si Si O O O O O Si O O O O O Si O O Si Si Si O O O O O Si O Si O O Si O Si O O O O O O Si Si Si O Si O Si O O O O O Si Si Si O O O O O Hf O O O O O Hf O Hf O Hf O O O O Hf O O O O O Hf O Hf Hf O Hf O O Hf Hf O O O O Hf O O Hf O O Hf Hf O Hf Hf O Hf Hf O O O Hf O O O O Hf O Hf O O Hf Hf O O O O O O O O O O O O O Ce O Ga Ce Ga O O Ga Ce Ce Ga O O O O", "tags": "1000100101101101111100110000111110100111001011001001100111001011001001112222122121212212112222211222212112121122122112121111112121122112221111111111111111111111111111", "positions_angstrom": [[6.655, 2.119, 13.092], [0.858, 0.258, 6.496], [0.683, 7.931, 6.148], [0.767, 7.976, 7.778], [2.834, 4.692, 16.85], [5.648, 7.048, 6.402], [1.409, 3.101, 6.561], [10.182, 0.117, 14.565], [6.904, 7.275, 5.35], [9.397, 10.055, 13.26], [6.346, 6.288, 14.449], [8.52, 2.298, 8.023], [7.787, 10.215, 13.577], [9.817, 0.513, 12.028], [2.857, 6.079, 7.867], [9.797, 8.582, 12.891], [1.757, 3.55, 16.398], [0.611, 10.072, 15.769], [5.09, 4.0, 14.336], [2.19, 8.466, 9.568], [10.346, 3.455, 6.302], [1.143, 9.414, 5.614], [0.35, 1.389, 9.9], [9.652, 0.457, 10.4], [4.306, 6.373, 5.746], [8.108, 4.556, 6.802], [7.948, 8.412, 7.435], [8.141, 2.042, 5.55], [8.569, 4.384, 16.184], [7.533, 2.438, 9.409], [5.905, 0.042, 11.654], [-0.042, 3.931, 9.91], [3.111, 7.152, 12.135], [8.178, 8.204, 5.814], [5.629, 0.285, 10.068], [1.36, 10.481, 8.018], [1.685, 6.778, 5.62], [2.312, 2.55, 10.705], [6.288, 9.456, 9.404], [9.59, 5.851, 11.515], [8.206, 0.493, 6.104], [6.148, 6.028, 7.55], [6.452, 0.506, 13.05], [6.993, 0.261, 7.198], [5.705, 4.898, 16.677], [9.926, 5.47, 9.97], [1.627, 2.932, 8.148], [8.802, 3.104, 6.627], [6.041, 1.724, 9.521], [5.395, 8.51, 7.132], [6.852, 3.969, 9.053], [8.222, 0.822, 9.904], [8.045, 3.004, 10.962], [9.749, 0.4, 6.618], [2.838, 5.842, 6.274], [1.107, 2.817, 9.673], [5.463, 5.324, 13.443], [3.114, 6.435, 10.648], [6.639, 9.308, 7.867], [1.596, 1.596, 5.928], [7.431, 3.427, 12.352], [2.412, 4.269, 5.988], [10.03, 6.356, 14.465], [4.024, 0.206, 9.885], [9.667, 7.594, 5.624], [8.064, 9.692, 5.109], [2.27, 6.79, 9.287], [0.899, 9.18, 8.869], [7.376, 5.182, 8.119], [8.652, 5.822, 9.006], [5.415, 0.057, 14.243], [0.767, 6.28, 9.57], [4.382, 6.545, 21.935], [4.051, 8.294, 23.746], [2.903, 10.045, 23.32], [6.86, 4.795, 23.699], [8.094, 4.813, 19.658], [9.304, 8.298, 23.743], [6.903, 10.048, 21.74], [5.893, 2.876, 18.088], [0.239, 1.295, 22.213], [0.754, 3.308, 17.748], [5.496, 4.794, 22.221], [7.799, 6.378, 17.684], [2.906, 3.044, 23.317], [1.608, 4.8, 23.696], [0.31, 4.718, 19.97], [6.909, 6.539, 21.738], [4.848, 1.096, 16.375], [7.347, 9.845, 19.695], [4.379, 3.045, 21.927], [4.377, 10.048, 21.935], [9.63, 6.548, 21.93], [1.607, 1.295, 23.686], [9.304, 4.8, 23.746], [9.818, 1.209, 18.46], [5.136, 6.647, 18.278], [8.159, 6.545, 23.323], [5.494, 1.297, 22.224], [9.302, 1.291, 23.741], [8.157, 3.046, 23.328], [7.543, 1.283, 15.99], [1.654, 3.049, 21.733], [1.716, 3.239, 19.638], [4.491, 4.494, 18.248], [6.909, 3.046, 21.742], [3.208, 8.035, 19.795], [9.63, 3.049, 21.938], [0.096, 8.579, 16.218], [6.466, 10.145, 16.023], [9.623, 10.045, 21.925], [6.862, 8.295, 23.692], [9.29, 4.744, 18.053], [1.654, 10.042, 21.733], [1.658, 6.544, 21.733], [7.182, 2.903, 19.676], [6.781, 6.547, 19.614], [4.048, 1.3, 23.746], [6.243, 6.836, 16.318], [2.906, 6.544, 23.321], [2.517, 7.414, 17.258], [4.667, 1.125, 18.382], [9.1, 8.054, 17.558], [7.651, 8.449, 16.197], [0.569, 8.506, 19.97], [3.376, 2.648, 18.693], [0.244, 4.799, 22.219], [0.821, 4.355, 15.329], [1.61, 8.297, 23.69], [-0.028, 6.393, 17.633], [5.006, 8.501, 16.454], [8.157, 10.044, 23.322], [6.86, 1.299, 23.701], [3.418, 0.783, 14.875], [5.887, 8.358, 20.155], [4.05, 4.791, 23.74], [0.243, 8.299, 22.215], [5.492, 8.296, 22.221], [3.133, 1.23, 13.055], [5.688, 1.302, 20.144], [5.634, 4.702, 20.035], [0.68, 1.404, 19.962], [8.302, 1.168, 20.001], [8.895, 9.964, 18.199], [2.913, 4.938, 19.6], [3.184, 8.755, 12.163], [3.232, 10.205, 18.59], [4.247, 6.274, 12.957], [1.738, 6.792, 13.07], [8.676, 2.814, 18.218], [6.413, 4.701, 12.268], [1.464, 6.732, 15.561], [2.4, 2.237, 15.769], [9.572, 4.602, 14.666], [6.635, 3.143, 15.601], [4.023, 8.27, 18.071], [8.29, 7.992, 19.512], [6.214, 10.229, 18.088], [2.127, 9.574, 19.934], [1.604, 6.607, 19.352], [2.537, 0.394, 11.244], [-0.109, 6.921, 12.683], [0.502, 0.575, 17.01], [10.223, 9.473, 9.923], [2.14, 9.823, 15.267], [8.463, 3.679, 13.604]]}, "run_times": ["melt and quench of 2 cells with the learned potential PET-MAD, 64 runs (166 atoms): 2,570 to 5,156 s each on 4 vCPUs (AMD EPYC, Intel Xeon).", "r²SCAN relaxation, 128 runs (166 atoms): 388 to 4,850 s each on 16 vCPUs (AMD EPYC, Intel Xeon).", "HSE06 single point, 4 runs (166 atoms): 879 to 1,239 s each on 16 vCPUs (AMD EPYC, Intel Xeon)."]}